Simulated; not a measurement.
{"film": "Al3Sc", "face": "Al₃Sc(111)", "precursor": "ScCl3", "co_reactants": ["Al(CH3)3", "H2"], "about": "A calculated cycle of thermal atomic layer deposition (ALD), in growth on one face of the film itself, so it says nothing of nucleation on another material. Its values are calculated, and use a measurement only where they say so. The precursor and the process may never have been tried, and volatility wasn't calculated. * marks an adsorbed species, (g) a gas and (s) a solid. Formulas show which atoms are joined, and no multiple bonds.", "caveat": "In rev-vdW-DF2's tests of this slab with Cl, CO and an adatom, a finer k-mesh than the energies' moved an energy of adsorption by up to 0.03 eV (2.3%), a wider cell (where the site was the same) by 0.04 eV (2.8%), and more held layers by 0.11 eV (7.6%), where the percentages are of those energies' mean size.", "series": ["Thermal ALD on Al₃Sc(111) with Al(CH3)3 and then H2, in which the metal's precursor changes", "Thermal ALD on Al₃Sc(111) from ScCl3, in which the co-reactant changes", "Thermal ALD from ScCl3 and Al(CH3)3 and then H2, in which the film or its face changes"], "conditions": "ScCl3 at 10 Pa for 2 s, then Al(CH3)3 at 100 Pa for 10 s, then H2 at 100 Pa for 10 s, each followed by 5 s in vacuum. Single ScCl3 units are in equilibrium with larger molecules, which are taken to land as such units with no barrier. Single Al(CH3)3 units are in equilibrium with larger molecules, which are taken to land as such units with no barrier.", "method": {"slab": "The slab was cut from the crystal at rev-vdW-DF2's lattice (a = 4.094 Å), and is 7.3 Å thick, with its lowest 50% of atoms held and Al and Sc outermost. In rev-vdW-DF2 it had the lowest surface energy of 9 endings of 5 low-index faces that aren't polar, each in its smallest cell, at chemical potentials midway between those of the film's equilibria with its two neighbouring solids.", "dft": "Plane-wave PAW DFT in our DFT code. Each adsorbed fragment and each step was calculated alone on a slab about 11 to 14 Å wide. Learned potentials proposed poses and paths, and rev-vdW-DF2 gave the structures and the adsorbates' harmonic vibrations. r²SCAN+rVV10, optB88-vdW and RPBE are single points on those. optB88-vdW is close kin to rev-vdW-DF2, so their agreement shows little. RPBE has no dispersion, and can leave a molecule unbound on those structures, which acts as a false barrier to its landing, so its kinetics means little for bulky precursors.", "network": "The steps were listed by rule: the loss of each ligand, the scissions of small fragments, chosen transfers of H and of ligands, and the ways to volatile products. A step outside that list may be faster. A metal complex or silane that any of our cycles doses is taken only in the pose in which it lands, even where a step makes it on the face. Some have a form that is lower by 0.2 to about 2 eV, so such a step can be far too slow. No step here joins C* to C2*, which can matter. The co-reactant by itself runs on all this cycle's steps, which depend on the precursor's ligands, so its own deposit, and whether growth counts as self-limited, can differ greatly between cycles on one face.", "rates": "Harmonic transition-state theory, on the adsorbates' own modes less a saddle's lowest, with those under 50 cm⁻¹ raised to that, and ideal gases with their full entropy. There's no tunnelling, and equivalent paths count once. Diffusion and a molecule's landing in its adsorbed state are assumed to have no barrier. An atom joins or leaves a solid, with no barrier, as a bare adatom. On a flat face a lone one usually lies well above the solid, so the last ligand may leave more easily at a real step or island. A metal atom can also do so with one of the face's O, as at a kink, and in a further run with one halogen. Either can give etching, which may or may not be real. Where DFT's layers of a compound film's own elements, or of Al or Zn, gather into islands, atoms also pass straight between those and the solids, which can speed etching as well as growth, though a step's values are a lone adatom's. Other atoms first have to leave theirs.", "simulation": "Our own mean-field rate equations, with 15 sites a nm² and nothing fitted to measurements, ran from the clean face for up to 100 cycles. Residues can go on building up for thousands, so even a growth that isn't marked as still changing may later fall, or stop. By-products never return, one with a metal, Si or B but no C or H leaves no faster than its vapour pressure in that functional allows (where it isn't also a reactant, and the calculated solids and 100 Pa of O2 can make it up; RPBE's is often many powers of ten above the others', and can give false etching), and the face keeps its structure. In a cycle, residues stay on top and block the face, and a solid that their chemical potentials favour is only noted. The precursor was also run by itself, on the steps that all its cycles on this face share, and once more with its metal's carbides, nitrides, oxides and phosphides free to grow and one atomic layer of the film within reach. Any carbon of its own can also become graphite, with no barrier, in a third such run, and in no other. In those three its own O, and its N except on a nitride, are crowded as its other fragments are. No other solid has a surface of its own, so the model can miss the growth of an oxide that ends a real window. The cycles ended sooner only where they repeated exactly, or were very slow to integrate. Any others are marked as still changing if their deposit varied by over 5% plus 0.005 atoms a nm² in the last 30, unless they swing. A swing's mean can depend on the time steps. The metal and each calculated compound of the film's two elements can grow, with no barrier to nucleation or to mixing, though a bare metal atom reaches a compound only through its pure solid, and one atomic layer of the earlier film can react in each cycle, or in the whole of a reactant's run by itself. Many windows rest on that depth. Bare foreign adatoms that are under 1e-20 a site name no solid, unless the face also holds islands of them, or bare carbon chains.", "crowding": "A fragment's binding weakens as in DFT's layers of it, or of one with the same two or more atoms other than H, and steeply beyond the densest, which a small cell can make too sharp for a large ligand. Any other, and NH3, is raised by the layer's spreading pressure times its van der Waals footprint, and if it's volatile by at most its binding. Any attraction in DFT's layers is left out, unless single atoms gather into islands. A gas with a calculated vapour pressure counts as volatile above 1e-4 Pa, a sharp switch that can itself start or stop the growth. Only this cycle's own layers lend their curves, so another cycle on this face may crowd the same fragment differently. A molecule that may lie on top of the layer takes almost no room, so one that evaporates slowly can pile up past a layer. A metal complex's saddle is raised as its reactants are, and any other by the mean of its two sides. There are no hydrogen bonds between unlike species, so NH3 and H2O are hindered too much. In 5678 of our rev-vdW-DF2 calculations of a fragment or a saddle in a layer of another, made after this rule was chosen, the mean rise was 0.52 eV, and 0.80 eV by this rule, whose mean error was 0.50 eV (77% of the rises' mean size). 40% of those layers were of O, CO, Cl or F, and 75% on pure metals. A full layer can jam, since a step's products need their whole size in it, which can give a false lack of growth. Growth can be very sensitive to those sizes: making one residue 7% smaller cut one cycle's a hundredfold, and giving fragments that differ only in H their own sizes, in place of one, moved some onsets by over 200 K, in several functionals alike. The model also assumes that H crowds only H, that bare metal atoms crowd only each other, that a co-reactant's own O, N, halogen, Si, B, Al or Zn species crowd only each other (but for O beside a halide or oxide precursor), and that all the rest crowd each other. In DFT's layers those groups do crowd each other. The assumption stands in for a real layer's defects and for reactions on top of it, so the groups' amounts can add up to more than a real face holds. One further run has a single group."}, "checks_against_measurements": ["This model missed our pass mark against published processes (70% of each outcome right, and temperatures within 50 K, better than guessing their median and 75% in order). So did an earlier version, whose cases guided its changes. It ran at its own doses, on flat faces, and is fitted to no case, but wasn't built blind to any. Growth counted, self-limited or not, at any temperature that the paper tried, unless one foreign solid stayed favoured. The figures are rev-vdW-DF2's. Its new cases are too few for a pass. Of 6 processes that grew the metal, it grew it in 3, but all of those are just old cases with one more dose. In 6 that grew an oxide or a nitride, it grew no metal, but nothing else either. For 7 precursors, its temperatures of decomposition were a mean 219 K from the published ones (42% of the absolute temperature; +162 K with its sign), or 120 K (23%; +40 K) if their carbon can become graphite, against 85 K for guessing their median. Many of the published ones are only upper bounds, and one is disputed. On the old cases, which are no test of the changes, it grew the metal in 19 of the 24 that did (RPBE in 4, and rev-vdW-DF2 in 2 if every adsorbate crowds every other), and wrongly in 3 of the 11 that didn't. It was off by 78 K (16%; +58 K) in 18 lowest reported temperatures of growth, against 47 K for guessing, and by 267 K (50%; +255 K) in 8 of decomposition, or 126 K (24%; +37 K) with graphite, against 86 K. Temperatures outside 50 to 650 °C count as those ends, and without graphite 9 of the 15 precursors didn't decompose below 650 °C. Most of the processes that grew the metal burn the ligands of Ru, Rh or Ir, and none confirms the model's growth from a chloride, or of a silicide or an aluminide.", "Against the tabulated enthalpies of 26 whole reactions of 12 precursors (halides, carbonyls and RuO₄), for each molecule of precursor, the mean absolute error was 1.57 eV (47% of the mean size) in rev-vdW-DF2, 1.59 (47%) in r²SCAN+rVV10, 1.94 (57%) in optB88-vdW and 1.76 (52%) in RPBE. Every one was too far uphill in every method, so the methods' spread doesn't show this error. VASP repeated three of them in all but RPBE, and was a further 0.05 to 0.36 eV uphill (2% to 13% of the error). In rev-vdW-DF2, 93 differences between them of over 0.3 eV (5.1 on average) were 15% off, and 95% had the right sign. So rev-vdW-DF2 missed our pass mark (0.5 eV and 15%). For 3 that burn two precursors' ligands, the mean absolute error was 5.53 eV (8.9% of the mean size) in rev-vdW-DF2, 4.46 (7.1%) in r²SCAN+rVV10, 5.67 (9.1%) in optB88-vdW and 4.88 (7.8%) in RPBE. So rev-vdW-DF2 missed our pass mark (the same).", "Against 15 barriers of small molecules on Ru, Rh, Ir and NiAl, derived from measurements (three are those of functionals that match molecular beams, one of them RPBE), the mean absolute error was 0.41 eV (46% of the mean size) in rev-vdW-DF2, 0.50 (55%) in r²SCAN+rVV10, 0.35 (39%) in optB88-vdW and 0.16 (18%) in RPBE. On average rev-vdW-DF2 put the 7 from the gas 0.56 eV (77%) too low, the 5 splittings on the surface 0.29 eV (31%) too low and the 3 recombinations 0.28 eV (22%) too high. In rev-vdW-DF2, 29 differences between them of over 0.2 eV (0.87 on average) were 58% off, and 86% had the right sign. So rev-vdW-DF2 missed our pass mark (0.2 eV and 25%, with differences under 50% off and 85% right in sign). RPBE met it. Trends between faces are barely tested. No measured case had a halogen, a precursor or a large ligand, or was on Mo or a silicide.", "Against 9 binding energies of H, O and small molecules on Ru, Rh and Ir, derived from measurements, the mean absolute error was 0.33 eV (29% of the mean size) in rev-vdW-DF2, 0.49 (43%) in r²SCAN+rVV10, 0.33 (29%) in optB88-vdW and 0.29 (25%) in RPBE. In rev-vdW-DF2, all of them were too strong. RPBE's error is mostly that of NH₃ and two alkanes, which it binds too weakly or not at all. In rev-vdW-DF2, 7 differences between them of over 0.2 eV (0.61 on average) were 25% off, and 100% had the right sign. So rev-vdW-DF2 missed our pass mark (0.2 eV and 25%, with differences under 50% off and 85% right in sign). Trends between faces are barely tested. No measured case had a halogen, a precursor or a large ligand, or was on Mo or a compound."], "this_network": {"fragments": 46, "steps": {"with a saddle": 64, "with no saddle on their lowest proposed path": 4, "with an estimated top": 5, "dropped, since a fragment of theirs falls apart by itself": 1}, "layers": 11}, "how_steps_are_given": "Each functional's list is the reaction energy and the barrier (electronic, in eV), and log10 of the rate constant per second at 200, 300 and 400 °C. All are for the bare face, and count from reactants that lie apart, so crowding changes them. A rate is the constant times each reactant's coverage, and a landing's is for one site at its dose's pressure. The bonds and the prefactor are rev-vdW-DF2's, and the prefactor goes with the electronic barrier at 300 °C. The lists of fastest steps rank only scissions, chosen transfers and desorption, and not additions or most other reverse steps, which may be faster.", "cycle": {"simulation": "rev-vdW-DF2's at 250 °C", "outcome": "self-limited growth, off the film's composition, with solid C favoured", "its last cycle's balance for each Sc atom, to two figures, without traces but with side reactions, which an endless supply of gas can make huge": "10 Al(CH3)3(g) + 0.53 [ScCl3]2(g) + 2.1 H2(g) → Al3Sc(s) + 2.3 Al(s) + 3 Al(CH3)2Cl(g) + 1.8 AlH(CH3)2(g) + 0.055 ScCl3(g) + 4.1 C2H4(g) + 0.31 C2H2(g) + 12 CH4(g)", "route": "One closed route along that cycle's net flows, for one unit of Al3Sc. Others run beside it, so its net reaction needn't be the balance.", "net": {"reaction": "6 Al(CH3)3(g) + 1/2 [ScCl3]2(g) + 3 H2(g) → Al3Sc(s) + 3 Al(CH3)2Cl(g) + 3/2 C2H4(g) + 9 CH4(g)", "electronic energy, and free energy at 200, 300 and 400 °C with each gas at 1 bar, in eV": {"rev-vdW-DF2": [-4.69, -5.44, -5.71, -5.94], "r²SCAN+rVV10": [-4.86, -5.61, -5.88, -6.11], "optB88-vdW": [-4.07, -4.83, -5.09, -5.32], "RPBE": [-4.82, -5.58, -5.84, -6.07]}, "agreement": "The functionals agree on the sign at 300 °C, where they differ by up to 0.79 eV, or 14% of its mean size.", "by_other_methods": {"about": "Enthalpy at 298 K, partly from measurement. The gases and the solid's free atoms are in each method, in Gaussians, with rev-vdW-DF2's vibrations. The atoms condense by their elements' measured enthalpies of sublimation (CRC Handbook, 2000), and a compound forms from its elements in rev-vdW-DF2. It has no spin–orbit coupling, whose lowering of a heavy atom would put deposition further downhill. No rate or simulation uses it. Against the tabulated enthalpies of 12 reductions of gaseous halides and oxides by H₂, the mean absolute error was 0.46 eV (20% of the mean size) in ωB97M-V, 0.55 (23%) in ωB97M(2) and 0.35 (15%) in CCSD(T). So ωB97M-V missed our pass mark (0.5 eV and 15%). On the 26 reactions by which the slabs' methods were checked, the mean absolute error was 0.72 eV (21% of the mean size) in ωB97M-V, 0.85 (25%) in ωB97M(2) and 0.32 (9.4%) in CCSD(T). On the 3 that burn ligands, the mean absolute error was 1.68 eV (2.7% of the mean size) in ωB97M-V, 1.68 (2.7%) in ωB97M(2) and 0.32 (2.1%) in CCSD(T) (on the 1 that gave a value). No scored case had Rh or Ir.", "enthalpy_at_25_°C_eV": {"CCSD(T)": -4.01, "ωB97M-V": -3.85, "ωB97M(2)": -4.01}}}, "doses": [{"dose": "ScCl3", "sum": "1/2 [ScCl3]2(g) → ScCl3*", "steps": [{"step": "[ScCl3]2(g) → 2 ScCl3*", "times": "1/2", "rev-vdW-DF2": [-3.95, 0.0, 3.7, 3.6, 3.6], "r²SCAN+rVV10": [-4.1, 0.0, 3.7, 3.6, 3.6], "optB88-vdW": [-4.06, 0.0, 3.7, 3.6, 3.6], "RPBE": [-2.06, 0.0, 3.7, 3.5, 2.4]}]}, {"dose": "Al(CH3)3", "sum": "6 Al(CH3)3(g) + ScCl3* → Al3Sc(s) + 3 Al(CH3)2Cl(g) + 9 CH4(g) + 3/2 C2*", "steps": [{"step": "Al(CH3)3(g) → Al(CH3)3*", "times": "6", "rev-vdW-DF2": [-1.07, 0.0, 5.0, 4.9, 4.9], "r²SCAN+rVV10": [-1.15, 0.0, 5.0, 4.9, 4.9], "optB88-vdW": [-1.11, 0.0, 5.0, 4.9, 4.9], "RPBE": [-0.2, 0.0, 1.9, 1.7, 1.6]}, {"step": "Al(CH3)3* → Al(CH3)2* + CH3*", "times": "6", "rev-vdW-DF2": [-0.35, 0.21, 9.8, 10.2, 10.4], "r²SCAN+rVV10": [-0.42, 0.16, 10.3, 10.6, 10.8], "optB88-vdW": [-0.3, 0.25, 9.4, 9.8, 10.1], "RPBE": [-0.28, 0.3, 8.8, 9.4, 9.8], "bonds_at_the_saddle": "Al–C 2.40 Å", "log10_prefactor": 12.0}, {"step": "ScCl3* → ScCl2* + Cl*", "rev-vdW-DF2": [0.65, 0.69, 5.3, 6.6, 7.5], "r²SCAN+rVV10": [0.67, 0.73, 4.9, 6.2, 7.2], "optB88-vdW": [0.69, 0.72, 5.0, 6.4, 7.3], "RPBE": [0.68, 0.7, 5.2, 6.5, 7.5], "bonds_at_the_saddle": "Sc–Cl 3.60 Å", "log10_prefactor": 12.7}, {"step": "Al(CH3)2* → Al(CH3)* + CH3*", "times": "3", "rev-vdW-DF2": [0.06, 0.84, 3.7, 5.2, 6.3], "r²SCAN+rVV10": [-0.02, 0.79, 4.1, 5.6, 6.6], "optB88-vdW": [0.08, 0.87, 3.3, 4.9, 6.0], "RPBE": [0.09, 0.89, 3.2, 4.8, 5.9], "bonds_at_the_saddle": "Al–C 2.23 Å", "log10_prefactor": 12.6}, {"step": "Al(CH3)* → Al* + CH3*", "times": "3", "rev-vdW-DF2": [0.27, 1.21, 1.0, 3.1, 4.7], "r²SCAN+rVV10": [0.29, 1.36, -0.7, 1.8, 3.5], "optB88-vdW": [0.29, 1.19, 1.2, 3.3, 4.8], "RPBE": [0.53, 1.39, -0.9, 1.6, 3.3], "bonds_at_the_saddle": "Al–C 3.01 Å", "log10_prefactor": 13.8}, {"step": "CH3* → CH2* + H*", "times": "3", "rev-vdW-DF2": [-0.32, 0.99, 3.8, 5.4, 6.5], "r²SCAN+rVV10": [-0.38, 1.02, 3.5, 5.1, 6.3], "optB88-vdW": [-0.34, 1.04, 3.2, 4.9, 6.1], "RPBE": [-0.17, 1.11, 2.5, 4.3, 5.6], "bonds_at_the_saddle": "C–H 1.59 Å", "log10_prefactor": 14.1}, {"step": "CH2* → CH* + H*", "times": "3", "rev-vdW-DF2": [0.47, 1.29, 1.1, 3.2, 4.7], "r²SCAN+rVV10": [0.41, 1.38, 0.0, 2.3, 4.0], "optB88-vdW": [0.41, 1.29, 1.0, 3.2, 4.7], "RPBE": [0.58, 1.33, 0.6, 2.8, 4.4], "bonds_at_the_saddle": "C–H 1.71 Å", "log10_prefactor": 14.5}, {"step": "2 CH* → C2H2*", "times": "3/2", "rev-vdW-DF2": [-0.45, 0.61, 6.1, 7.3, 8.1], "r²SCAN+rVV10": [-0.24, 0.81, 3.9, 5.5, 6.5], "optB88-vdW": [-0.34, 0.67, 5.4, 6.7, 7.6], "RPBE": [-0.64, 0.54, 6.8, 7.9, 8.6], "bonds_at_the_saddle": "C–C 2.39 Å", "log10_prefactor": 12.6}, {"step": "C2H2* → CHC* + H*", "times": "3/2", "rev-vdW-DF2": [0.38, 1.45, -0.4, 2.0, 3.7], "r²SCAN+rVV10": [0.25, 1.52, -1.2, 1.4, 3.2], "optB88-vdW": [0.35, 1.47, -0.7, 1.8, 3.5], "RPBE": [0.59, 1.52, -1.3, 1.3, 3.1], "bonds_at_the_saddle": "C–H 1.57 Å", "log10_prefactor": 14.7}, {"step": "CHC* → C2* + H*", "times": "3/2", "rev-vdW-DF2": [-0.21, 0.88, 5.0, 6.4, 7.5], "r²SCAN+rVV10": [-0.19, 1.01, 3.7, 5.4, 6.5], "optB88-vdW": [-0.26, 0.89, 4.9, 6.4, 7.4], "RPBE": [-0.07, 0.99, 3.9, 5.5, 6.7], "bonds_at_the_saddle": "C–H 1.58 Å", "log10_prefactor": 14.2}, {"step": "ScCl2* + CH3* → Sc(CH3)Cl2*", "times": "9", "rev-vdW-DF2": [-0.07, 0.5, 8.4, 9.2, 9.9], "r²SCAN+rVV10": [-0.05, 0.57, 7.6, 8.6, 9.3], "optB88-vdW": [-0.11, 0.5, 8.4, 9.3, 9.9], "RPBE": [-0.07, 0.53, 8.0, 9.0, 9.6], "bonds_at_the_saddle": "Sc–C 2.84 Å", "log10_prefactor": 13.6}, {"step": "Sc(CH3)Cl2* + H* → ScCl2* + CH4*", "times": "9", "note": "Its top is the highest of several saddles.", "rev-vdW-DF2": [0.03, 0.78, 5.0, 6.5, 7.5], "r²SCAN+rVV10": [0.07, 0.82, 4.5, 6.1, 7.2], "optB88-vdW": [0.07, 0.83, 4.5, 6.0, 7.1], "RPBE": [-0.25, 0.72, 5.7, 7.1, 8.0], "bonds_at_the_saddle": "Sc–C 2.29 Å, C–H 1.65 Å", "log10_prefactor": 13.3}, {"step": "ScCl2* → ScCl* + Cl*", "rev-vdW-DF2": [0.86, 0.86, 3.5, 5.1, 6.2], "r²SCAN+rVV10": [0.91, 0.93, 2.7, 4.5, 5.7], "optB88-vdW": [0.89, 0.89, 3.2, 4.9, 6.0], "RPBE": [0.91, 0.91, 3.0, 4.7, 5.9], "bonds_at_the_saddle": "Sc–Cl 3.76 Å", "log10_prefactor": 12.6}, {"step": "ScCl* → Sc* + Cl*", "rev-vdW-DF2": [0.99, 0.99, 2.1, 3.9, 5.2], "r²SCAN+rVV10": [1.09, 1.1, 0.9, 2.9, 4.3], "optB88-vdW": [1.01, 1.01, 1.8, 3.7, 5.0], "RPBE": [1.07, 1.07, 1.3, 3.3, 4.7], "bonds_at_the_saddle": "Sc–Cl 4.44 Å", "log10_prefactor": 12.6}, {"step": "Al(CH3)2* + Cl* → Al(CH3)2Cl*", "times": "3", "note": "Its lowest proposed path had no saddle. Any further barrier is the height of a pose on that path over the lowest one.", "rev-vdW-DF2": [0.16, 0.25, 9.5, 10.0, 10.3], "r²SCAN+rVV10": [0.2, 0.3, 9.1, 9.6, 10.0], "optB88-vdW": [0.12, 0.25, 9.6, 10.0, 10.4], "RPBE": [0.07, 0.3, 9.0, 9.6, 10.0], "log10_prefactor": 12.2}, {"step": "Al(CH3)2Cl* → Al(CH3)2Cl(g)", "times": "3", "rev-vdW-DF2": [1.43, 1.43, 2.8, 5.3, 7.0], "r²SCAN+rVV10": [1.5, 1.5, 2.1, 4.7, 6.5], "optB88-vdW": [1.48, 1.48, 2.3, 4.9, 6.6], "RPBE": [0.59, 0.59, 11.8, 12.7, 13.1], "log10_prefactor": 17.9}, {"step": "CH4* → CH4(g)", "times": "9", "rev-vdW-DF2": [0.19, 0.19, 11.5, 11.7, 11.8], "r²SCAN+rVV10": [0.2, 0.2, 11.3, 11.5, 11.7], "optB88-vdW": [0.21, 0.21, 11.3, 11.5, 11.6], "RPBE": [-0.1, 0.0, 13.0, 13.1, 13.1], "log10_prefactor": 13.3}, {"step": "Sc* → Sc(s)", "reaction_energy_eV": {"rev-vdW-DF2": -0.43, "r²SCAN+rVV10": -0.4, "optB88-vdW": -0.45, "RPBE": -0.41}}, {"step": "1/3 Sc(s) + Al* → 1/3 Al3Sc(s)", "times": "3", "reaction_energy_eV": {"rev-vdW-DF2": -0.69, "r²SCAN+rVV10": -0.7, "optB88-vdW": -0.63, "RPBE": -0.69}}]}, {"dose": "H2", "sum": "3 H2(g) + 3/2 C2* → 3/2 C2H4(g)", "steps": [{"step": "H2(g) → H2*", "times": "3", "rev-vdW-DF2": [-0.28, 0.0, 5.8, 5.7, 5.7], "r²SCAN+rVV10": [-0.3, 0.0, 5.8, 5.7, 5.7], "optB88-vdW": [-0.27, 0.0, 5.8, 5.7, 5.7], "RPBE": [-0.09, 0.0, 4.9, 5.0, 5.1]}, {"step": "H2* → 2 H*", "times": "3", "note": "Its top is the highest of several saddles.", "rev-vdW-DF2": [-0.59, 0.46, 8.2, 8.9, 9.3], "r²SCAN+rVV10": [-0.71, 0.43, 8.6, 9.2, 9.6], "optB88-vdW": [-0.6, 0.5, 7.8, 8.5, 9.1], "RPBE": [-0.52, 0.52, 7.7, 8.4, 8.9], "bonds_at_the_saddle": "H–H 1.01 Å", "log10_prefactor": 12.9}, {"step": "C2* + H* → CHC*", "times": "3/2", "rev-vdW-DF2": [0.21, 1.09, 1.6, 3.6, 5.0], "r²SCAN+rVV10": [0.19, 1.19, 0.6, 2.8, 4.3], "optB88-vdW": [0.26, 1.14, 1.1, 3.2, 4.7], "RPBE": [0.07, 1.06, 1.9, 3.9, 5.3], "bonds_at_the_saddle": "C–H 1.58 Å", "log10_prefactor": 13.2}, {"step": "CHC* + H* → CH2C*", "times": "3/2", "rev-vdW-DF2": [-0.2, 0.81, 4.9, 6.5, 7.6], "r²SCAN+rVV10": [-0.03, 0.98, 3.1, 5.0, 6.3], "optB88-vdW": [-0.19, 0.87, 4.3, 5.9, 7.1], "RPBE": [-0.46, 0.67, 6.5, 7.8, 8.7], "bonds_at_the_saddle": "C–H 1.57 Å", "log10_prefactor": 13.6}, {"step": "CH2C* + H* → CH3C*", "times": "3/2", "rev-vdW-DF2": [0.08, 0.71, 5.3, 6.6, 7.6], "r²SCAN+rVV10": [0.12, 0.8, 4.3, 5.8, 6.9], "optB88-vdW": [0.1, 0.75, 4.8, 6.2, 7.2], "RPBE": [0.05, 0.75, 4.9, 6.3, 7.2], "bonds_at_the_saddle": "C–H 1.71 Å", "log10_prefactor": 12.9}, {"step": "CH3C* + H* → CH3CH*", "times": "3/2", "rev-vdW-DF2": [-0.52, 0.75, 5.8, 7.2, 8.2], "r²SCAN+rVV10": [-0.6, 0.81, 5.1, 6.7, 7.8], "optB88-vdW": [-0.47, 0.8, 5.2, 6.7, 7.8], "RPBE": [-0.62, 0.66, 6.8, 8.0, 8.9], "bonds_at_the_saddle": "C–H 1.71 Å", "log10_prefactor": 13.8}, {"step": "CH3CH* → CH2CH* + H*", "times": "3/2", "rev-vdW-DF2": [0.54, 1.08, 3.3, 5.0, 6.2], "r²SCAN+rVV10": [0.58, 1.16, 2.4, 4.3, 5.6], "optB88-vdW": [0.53, 1.11, 3.0, 4.7, 6.0], "RPBE": [0.71, 1.17, 2.3, 4.2, 5.6], "bonds_at_the_saddle": "C–H 1.71 Å", "log10_prefactor": 14.5}, {"step": "CH2CH* + H* → C2H4*", "times": "3/2", "rev-vdW-DF2": [-0.2, 0.81, 4.3, 5.8, 6.9], "r²SCAN+rVV10": [-0.21, 0.88, 3.6, 5.2, 6.4], "optB88-vdW": [-0.18, 0.85, 3.9, 5.5, 6.6], "RPBE": [-0.33, 0.76, 4.8, 6.3, 7.3], "bonds_at_the_saddle": "C–H 1.74 Å", "log10_prefactor": 13.0}, {"step": "C2H4* → C2H4(g)", "times": "3/2", "rev-vdW-DF2": [0.99, 0.99, 6.5, 8.3, 9.5], "r²SCAN+rVV10": [1.14, 1.14, 4.9, 6.9, 8.3], "optB88-vdW": [0.96, 0.96, 6.8, 8.5, 9.7], "RPBE": [0.26, 0.26, 13.0, 13.1, 13.1], "log10_prefactor": 17.0}]}]}, "competing_reactions": {"fastest_steps_of_each_reactant_and_ligand": {"ScCl3*": [{"step": "ScCl3* → ScCl2* + Cl*", "values": "as above"}, {"step": "ScCl3* + Al* → ScCl2* + AlCl*", "rev-vdW-DF2": [0.73, 0.93, 2.9, 4.6, 5.8], "r²SCAN+rVV10": [0.68, 0.94, 2.7, 4.5, 5.7], "optB88-vdW": [0.78, 0.96, 2.5, 4.3, 5.6], "RPBE": [0.44, 0.73, 5.0, 6.3, 7.3], "bonds_at_the_saddle": "Sc–Cl 4.55 Å, Cl–Al 2.20 Å", "log10_prefactor": 12.8}, {"step": "ScCl3* + Al(CH3)2* → Al(CH3)2Cl* + ScCl2*", "note": "Its top is the highest of several saddles.", "rev-vdW-DF2": [0.81, 1.07, 1.0, 3.0, 4.3], "r²SCAN+rVV10": [0.86, 1.11, 0.6, 2.7, 4.1], "optB88-vdW": [0.8, 1.05, 1.2, 3.1, 4.5], "RPBE": [0.75, 1.14, 0.3, 2.4, 3.9], "bonds_at_the_saddle": "Sc–Cl 4.14 Å, Al–Cl 2.21 Å", "log10_prefactor": 12.4}, {"step": "ScCl3* → ScCl3(g)", "rev-vdW-DF2": [2.97, 2.97, -13.3, -8.0, -4.3], "r²SCAN+rVV10": [3.12, 3.12, -14.9, -9.3, -5.4], "optB88-vdW": [3.06, 3.06, -14.2, -8.7, -4.9], "RPBE": [1.82, 1.82, -1.0, 2.2, 4.4], "log10_prefactor": 18.2}], "Al(CH3)3*": [{"step": "Al(CH3)3* → Al(CH3)2* + CH3*", "values": "as above"}, {"step": "Al(CH3)3* → Al(CH3)3(g)", "rev-vdW-DF2": [1.07, 1.07, 6.8, 8.6, 9.9], "r²SCAN+rVV10": [1.15, 1.15, 5.9, 7.9, 9.3], "optB88-vdW": [1.11, 1.11, 6.4, 8.3, 9.6], "RPBE": [0.2, 0.2, 13.0, 13.1, 13.1], "log10_prefactor": 18.1}, {"step": "Al(CH3)3* + ScCl3* → Al(CH3)3Cl* + ScCl2*", "note": "Its top isn't a converged saddle, but is held where a learned potential's was.", "rev-vdW-DF2": [1.05, 1.11, 0.0, 2.0, 3.5], "r²SCAN+rVV10": [1.12, 1.12, 0.5, 2.5, 3.8], "optB88-vdW": [1.04, 1.08, 0.2, 2.2, 3.6], "RPBE": [0.95, 0.96, 1.5, 3.3, 4.6], "log10_prefactor": 11.8}], "H2*": [{"step": "H2* → H2(g)", "rev-vdW-DF2": [0.28, 0.28, 11.8, 12.1, 12.3], "r²SCAN+rVV10": [0.3, 0.3, 11.5, 11.9, 12.2], "optB88-vdW": [0.27, 0.27, 11.9, 12.2, 12.4], "RPBE": [0.09, 0.09, 13.0, 13.1, 13.1], "log10_prefactor": 14.6}, {"step": "H2* → 2 H*", "values": "as above"}, {"step": "H2* + Cl* → HCl* + H*", "rev-vdW-DF2": [1.23, 1.35, -1.0, 1.3, 2.9], "r²SCAN+rVV10": [1.2, 1.35, -1.0, 1.3, 2.9], "optB88-vdW": [1.27, 1.4, -1.5, 0.9, 2.5], "RPBE": [1.09, 1.26, 0.0, 2.1, 3.6], "bonds_at_the_saddle": "H–H 1.11 Å, H–Cl 1.50 Å", "log10_prefactor": 13.2}], "CH3*": [{"step": "CH3* → CH2* + H*", "values": "as above"}, {"step": "CH3* → CH3(g)", "rev-vdW-DF2": [2.17, 2.17, -5.7, -1.9, 0.8], "r²SCAN+rVV10": [2.07, 2.07, -4.6, -1.0, 1.6], "optB88-vdW": [2.15, 2.15, -5.4, -1.6, 1.0], "RPBE": [1.66, 1.66, -0.2, 2.7, 4.6], "log10_prefactor": 17.2}]}, "the_precursor_alone": {"about": "One dose and purge of the precursor on the clean face at 400 °C, in rev-vdW-DF2's simulation.", "gases_given_off_less_taken_up_per_nm2": {"[ScCl3]2(g)": -1.3, "AlCl(g)": 0.061, "ScCl3(g)": 0.026}, "left_on_each_nm2": {"ScCl3*": 2.5, "Al*": 0.25}, "one_of_its_routes": "[ScCl3]2(g) → 2 ScCl3*", "steps": [{"step": "[ScCl3]2(g) → 2 ScCl3*", "values": "as above"}]}, "by_thermodynamics": {"about": "Each reactant's most favourable overall reaction by itself or with the film, whatever its rate, among the calculated solids and this network's gases, by rev-vdW-DF2's free energy at 300 °C.", "ScCl3": {"reaction": "[ScCl3]2(g) → 2 ScCl3(s)", "electronic energy, and free energy at 200, 300 and 400 °C with each gas at 1 bar, in eV": {"rev-vdW-DF2": [-2.75, -1.5, -1.25, -1.01], "r²SCAN+rVV10": [-3.13, -1.87, -1.63, -1.38], "optB88-vdW": [-3.13, -1.88, -1.63, -1.39], "RPBE": [-0.75, 0.51, 0.75, 1.0]}, "agreement": "The functionals disagree on the sign at 300 °C, where they differ by up to 2.38 eV, or 181% of its mean size."}, "Al(CH3)3": {"reaction": "Al3Sc(s) + Al(CH3)3(g) → Al4C3(s) + ScH2(s) + 7/2 H2(g)", "electronic energy, and free energy at 200, 300 and 400 °C with each gas at 1 bar, in eV": {"rev-vdW-DF2": [-0.55, -2.01, -2.15, -2.3], "r²SCAN+rVV10": [-0.65, -2.11, -2.25, -2.4], "optB88-vdW": [-0.97, -2.43, -2.57, -2.72], "RPBE": [1.2, -0.26, -0.4, -0.55]}, "agreement": "The functionals agree on the sign at 300 °C, where they differ by up to 2.17 eV, or 118% of its mean size."}, "H2": "none"}, "decomposition_in_the_gas": {"method": "Single points in Gaussian bases in our DFT code, on PBE0-D3(BJ) structures, for the single steps that a search with the learned potential OrbMol-v2 found likeliest. Saddles have transition-state theory's rates, and bonds that break without one a ceiling, from rejoining at every collision. The rates are for 10 Pa of the vapour in 100 Pa of N2, and are forward ones alone, so less is lost where the products rejoin. Surfaces, chains and routes of several steps aren't counted, and can be far faster. Against 5 measured rates of silanes' and aluminium alkyls' eliminations at high pressure, the rates were off by a mean factor of 18.1 in ωB97M-V, 19.8 in PBE0-D3(BJ) and 86.0 in r²SCAN-D4. As free-energy barriers, in ωB97M-V, 8 differences between them of over 0.2 eV (0.68 on average) were 29% off, and 100% had the right sign. So ωB97M-V missed our pass mark (tenfold, with differences under 50% off and 85% right in sign). No transition metal's rate was checked, nor the slowing at low pressure. These rates aren't in the simulation.", "ScCl3": {"fastest_at_400_°C": "ScCl3 → ScCl2 + Cl", "doubts": ["Some of these results are doubtful; see the notes after them."], "log10 of the calculated channels' forward rate per second at 200, 300 and 400 °C": {"ωB97M-V": [-44.1, -33.1, -25.4], "PBE0-D3(BJ)": [-44.3, -33.2, -25.5], "r²SCAN-D4": [-45.4, -34.1, -26.3], "ωB97M(2)": [-45.1, -33.9, -26.1], "CCSD(T)": [-46.0, -34.6, -26.7]}, "notes_on_the_results": {"doubts": ["These are the rates of the route through single ScCl3 alone, and neither the vapour's rate nor a ceiling on it: at 300 °C it's mostly oligomers, which may decompose far faster by themselves.", "The splitting of Sc2Cl6 isn't counted as decomposition. In ωB97M-V, under 0.1% of the formula units in 10 Pa are single ScCl3 at 100 °C, and 5.1% at 400 °C. The total lacks their reactions with each other, and the oligomers' own channels."]}}, "Al(CH3)3": {"fastest_at_400_°C": "Al(CH3)3 → Al(CH3)2 + CH3", "log10 of a ceiling on the calculated channels' forward rate per second at 200, 300 and 400 °C": {"ωB97M-V": [-21.6, -14.8, -9.9], "PBE0-D3(BJ)": [-18.9, -12.6, -8.1], "r²SCAN-D4": [-17.6, -11.4, -7.1], "ωB97M(2)": [-21.1, -14.3, -9.6], "CCSD(T)": [-20.3, -13.7, -9.0]}}, "H2": {"fastest_at_400_°C": "H2 → 2 H", "log10 of a ceiling on the calculated channels' forward rate per second at 200, 300 and 400 °C": {"ωB97M-V": [-39.8, -31.6, -25.8], "PBE0-D3(BJ)": [-38.0, -30.1, -24.5], "r²SCAN-D4": [-39.4, -31.3, -25.6], "ωB97M(2)": [-39.8, -31.6, -25.8], "CCSD(T)": [-40.2, -31.9, -26.1]}}}}, "simulated_growth": {"about": "Simulated every 25 °C. Growth is the metal's atoms a nm² in the last cycle, and counts from 0.15. It's unlimited, as in chemical vapour deposition, if it's over 30 or if a dose of the precursor by itself still deposits over a quarter as much after 200 to 1,900 s of it, on the shared steps, which lack any traps or routes that this cycle's add. That deposit may then still be changing, by tenfold or more. What one reactant deposits otherwise is named at about that share, and etching is a net loss of the metal. Such rates assume an endless supply of gas. Self-limited growth needn't be saturated, since the cycle may clear the residues that stop a reactant by itself. A window is where growth is self-limited, the metal's share of the deposit is within 9 at.% of the film's, the precursor doesn't go on depositing with its residues, and no foreign solid is named. One is named only if it's favoured at the end of every dose (in unlimited growth, of the precursor's), among the elements and the incomplete set of compounds, nearly all binary, that were calculated. The face also has to hold over one atom a nm² of each of its foreign elements, even if only in whole ligands, so a solid may be favoured within a window too. Of several, the one that gains most for each of its atoms is named, though another may be more stable. All four functionals put every checked deposition from a halide, a carbonyl or RuO4 too far uphill, by about half of its enthalpy's mean size, so a lack of growth, or etching, may be false even where they agree.", "doubt": "In rev-vdW-DF2 ScCl3's dose is over 10,000 times its vapour pressure at 50 to 350 °C, so it would probably just condense there. The model doesn't let it, so any growth there may be false. Near or below the simulated amounts of C*, DFT's layers rebuild the face or react, so their saturation is unsure, and a real face may go on reacting.", "rev-vdW-DF2": {"outcomes": {"50 °C": "no growth of Al3Sc, with solid Sc4C3 favoured", "75 to 100 °C": "no growth of Al3Sc, with solid Al4C3 favoured", "125 °C": "the cycles deposit an excess of the co-reactant's metal, with solid Al4C3 favoured", "150 to 250 °C": "self-limited growth, off the film's composition, with solid C favoured", "275 to 325 °C": "self-limited growth, with solid C favoured", "350 to 425 °C": "growth, with solid C favoured; the co-reactant by itself, from the clean face, goes on depositing its own metal", "450 °C": "growth, off the film's composition, with solid C favoured; the co-reactant by itself, from the clean face, goes on depositing its own metal", "475 °C": "growth, off the film's composition, with solid C favoured; a dose converts or removes nearly all of the main solid within reach, so the amounts may depend on that assumed depth; the co-reactant by itself, from the clean face, goes on depositing its own metal", "500 to 650 °C": "the cycles deposit an excess of the co-reactant's metal, off the film's composition, with solid C favoured; a dose converts or removes nearly all of the main solid within reach, so the amounts may depend on that assumed depth; the co-reactant by itself, from the clean face, goes on depositing its own metal"}, "°C": [100, 150, 200, 250, 300, 350, 400], "Sc in a cycle": [0, 0.16, 0.34, 0.98, 0.86, 0.5, 0.96], "Al in a cycle": [0.41, 2.3, 2.5, 5.2, 3.9, 1.9, 4.1], "Sc from the precursor alone": [0, 0, 0, 0, 0, 0, 0], "atoms from Al(CH3)3 alone, in one dose after a long exposure of the clean face": [0, 0, 0, 0, 0, 0.24, 0.6], "at_100_°C_where_the_cycles_give_no_growth": {"left_on_each_nm2": {"Al*": 14, "Al(CH3)*": 6.5, "H*": 1.8, "ScCl3*": 1.5}, "most_limiting_step": "Al(CH3)2* + Cl* → Al(CH3)2Cl*, in the dose and purge of Al(CH3)3. Its barrier on the bare face is 0.25 eV. Made ten times faster both ways, it raises the growth a few cycles later from 0.0047 to 0.0073, the most of 8 tried that pile up no residue. Over the last 20 of 200 more cycles the mean growth is 0.0092 with that haste, and 0.005 without."}}, "r²SCAN+rVV10": {"outcomes": {"50 to 75 °C": "no growth of Al3Sc, with solid ScH2 favoured", "100 to 150 °C": "no growth of Al3Sc, with solid Al4C3 favoured", "175 °C": "the cycles deposit an excess of the co-reactant's metal, with solid C favoured", "200 °C": "self-limited growth, off the film's composition, with solid C favoured", "225 to 250 °C": "the cycles deposit an excess of the co-reactant's metal, with solid C favoured", "275 to 350 °C": "growth, off the film's composition, with solid C favoured; the co-reactant by itself, from the clean face, goes on depositing its own metal", "375 to 500 °C": "the cycles deposit an excess of the co-reactant's metal, off the film's composition, with solid C favoured; the co-reactant by itself, from the clean face, goes on depositing its own metal", "525 to 650 °C": "the cycles deposit an excess of the co-reactant's metal, off the film's composition, with solid C favoured; a dose converts or removes nearly all of the main solid within reach, so the amounts may depend on that assumed depth; the co-reactant by itself, from the clean face, goes on depositing its own metal"}, "°C": [100, 150, 200, 250, 300, 350, 400], "Sc in a cycle": [0, 0, 0.2, 0.1, 0.36, 0.67, 0.79], "Al in a cycle": [0, 0.9, 3.8, 2.3, 6.4, 17, 76], "Sc from the precursor alone": [0, 0, 0, 0, 0, 0, 0], "atoms from Al(CH3)3 alone, in one dose after a long exposure of the clean face": [0, 0, 0, 0, 0.8, 7.5, 6.7], "still_changing_in_the_last_cycle": "125 °C", "at_150_°C_where_the_cycles_give_no_growth": {"left_on_each_nm2": {"Al*": 14, "Al(CH3)*": 6.1, "CH2*": 5.5, "C2H2*": 2.5}}}, "optB88-vdW": {"outcomes": {"50 °C": "no growth of Al3Sc, with solid ScH2 favoured", "75 to 125 °C": "no growth of Al3Sc, with solid Al4C3 favoured", "150 °C": "the cycles deposit an excess of the co-reactant's metal, with solid C favoured", "175 to 325 °C": "no growth of Al3Sc, with solid C favoured", "350 °C": "no growth of Al3Sc, with solid C favoured; the co-reactant by itself, from the clean face, goes on depositing its own metal", "375 to 425 °C": "growth, with solid C favoured; the co-reactant by itself, from the clean face, goes on depositing its own metal", "450 to 475 °C": "growth, off the film's composition, with solid C favoured; the co-reactant by itself, from the clean face, goes on depositing its own metal", "500 °C": "growth, off the film's composition, with solid C favoured; a dose converts or removes nearly all of the main solid within reach, so the amounts may depend on that assumed depth; the co-reactant by itself, from the clean face, goes on depositing its own metal", "525 to 650 °C": "the cycles deposit an excess of the co-reactant's metal, off the film's composition, with solid C favoured; a dose converts or removes nearly all of the main solid within reach, so the amounts may depend on that assumed depth; the co-reactant by itself, from the clean face, goes on depositing its own metal"}, "°C": [100, 150, 200, 250, 300, 350, 400], "Sc in a cycle": [0, 0.026, 0.14, 0, 0, 0.067, 0.81], "Al in a cycle": [0.46, 1.2, 0.41, 0, 0.0081, 0.21, 3.0], "Sc from the precursor alone": [0, 0, 0, 0, 0, 0, 0], "atoms from Al(CH3)3 alone, in one dose after a long exposure of the clean face": [0, 0, 0, 0, 0, 0.17, 0.97], "still_changing_in_the_last_cycle": "125 °C", "at_350_°C_where_the_cycles_give_no_growth": {"left_on_each_nm2": {"Al*": 14, "C2*": 6.1, "C*": 1.1, "Al(CH3)*": 0.12}, "most_limiting_step": "AlCl* → AlCl(g), in the dose and purge of ScCl3. Its barrier on the bare face is 1.95 eV. Made ten times faster both ways, it raises the growth a few cycles later from 0.067 to 0.14, the most of 18 tried that pile up no residue. Over the last 20 of 200 more cycles the mean growth is 0.11 with that haste, and 0.067 without."}}, "RPBE": {"outcomes": {"50 to 100 °C": "no growth of Al3Sc", "125 to 150 °C": "no growth of Al3Sc, with solid C favoured", "175 to 275 °C": "no growth of Al3Sc", "300 °C": "no growth of Al3Sc; the co-reactant by itself, from the clean face, goes on depositing its own metal", "325 to 450 °C": "growth; the co-reactant by itself, from the clean face, goes on depositing its own metal", "475 to 500 °C": "growth; a dose converts or removes nearly all of the main solid within reach, so the amounts may depend on that assumed depth; the co-reactant by itself, from the clean face, goes on depositing its own metal", "525 to 600 °C": "growth; the co-reactant by itself, from the clean face, goes on depositing its own metal", "625 to 650 °C": "growth, off the film's composition; a dose converts or removes nearly all of the main solid within reach, so the amounts may depend on that assumed depth; the co-reactant by itself, from the clean face, goes on depositing its own metal"}, "°C": [100, 150, 200, 250, 300, 350, 400], "Sc in a cycle": [0, 0.015, 0.0094, 0.022, 0.073, 0.23, 0.33], "Al in a cycle": [0, 0.046, 0.028, 0.066, 0.23, 0.69, 0.96], "Sc from the precursor alone": [0, 0, 0, 0, 0, 0, 0], "atoms from Al(CH3)3 alone, in one dose after a long exposure of the clean face": [0, -0.021, 0.0085, 0, 0.16, 0.92, 1.9], "at_300_°C_where_the_cycles_give_no_growth": {"left_on_each_nm2": {"Al*": 14, "C*": 0.88}, "most_limiting_step": "AlCl* → AlCl(g), in the dose and purge of ScCl3. Its barrier on the bare face is 1.80 eV. Made ten times faster both ways, it raises the growth a few cycles later from 0.073 to 0.17, the most of 21 tried that pile up no residue. Over the last 20 of 200 more cycles the mean growth is 0.11 with that haste, and 0.073 without."}}, "rev-vdW-DF2, if every adsorbate crowds every other": {"50 to 125 °C": "no growth of Al3Sc", "150 to 375 °C": "no growth of Al3Sc, with solid C favoured", "400 to 500 °C": "growth, with solid C favoured; the co-reactant by itself, from the clean face, goes on depositing its own metal", "525 to 600 °C": "growth, with solid C favoured; a dose converts or removes nearly all of the main solid within reach, so the amounts may depend on that assumed depth; the co-reactant by itself, from the clean face, goes on depositing its own metal", "625 to 650 °C": "growth; a dose converts or removes nearly all of the main solid within reach, so the amounts may depend on that assumed depth; the co-reactant by itself, from the clean face, goes on depositing its own metal"}, "rev-vdW-DF2, if a metal atom can join or leave the film with one halogen, as at a kink": {"50 °C": "no growth of Al3Sc, with solid Sc4C3 favoured", "75 to 125 °C": "no growth of Al3Sc, with solid Al4C3 favoured", "150 to 200 °C": "self-limited growth, off the film's composition, with solid C favoured", "225 to 325 °C": "self-limited growth, with solid C favoured", "350 to 425 °C": "growth, with solid C favoured; the co-reactant by itself, from the clean face, goes on depositing its own metal", "450 to 475 °C": "growth, off the film's composition, with solid C favoured; the co-reactant by itself, from the clean face, goes on depositing its own metal", "500 to 650 °C": "the cycles deposit an excess of the co-reactant's metal, off the film's composition, with solid C favoured; a dose converts or removes nearly all of the main solid within reach, so the amounts may depend on that assumed depth; the co-reactant by itself, from the clean face, goes on depositing its own metal"}}, "one_simulated_cycle": {"about": "Cycle 37 of rev-vdW-DF2's simulation at 250 °C, on each nm². Only the largest amounts are given.", "doses": [{"dose": "ScCl3", "gases_given_off_less_taken_up": {"[ScCl3]2(g)": -0.55, "ScCl3(g)": 0.0084}, "left_after_its_purge": {"Al*": 14, "C2*": 3.4, "C*": 1.1, "ScCl3*": 1.1}, "change_in_solids": {}}, {"dose": "Al(CH3)3", "gases_given_off_less_taken_up": {"CH4(g)": 12, "Al(CH3)3(g)": -10, "Al(CH3)2Cl(g)": 2.9, "H2(g)": 2.6, "AlH(CH3)2(g)": 1.7, "C2H2(g)": 0.23, "ScCl3(g)": 0.045}, "left_after_its_purge": {"Al*": 14, "C2*": 6.6, "Al(CH3)*": 2.8, "C*": 0.59}, "change_in_solids": {"Al3Sc(s)": 0.98, "Al(s)": -0.33}}, {"dose": "H2", "gases_given_off_less_taken_up": {"H2(g)": -4.7, "C2H4(g)": 4.0, "Al(CH3)3(g)": 0.15, "C2H2(g)": 0.074, "CH4(g)": 0.018}, "left_after_its_purge": {"Al*": 14, "C2*": 3.2, "C*": 1.4}, "change_in_solids": {"Al(s)": 2.6}}]}, "simulated_window_up_to_400_°C": {"rev-vdW-DF2": "none", "r²SCAN+rVV10": "none", "optB88-vdW": "none", "RPBE": "none", "agreement": "No functional has one.", "rev-vdW-DF2, if every adsorbate crowds every other": "none", "rev-vdW-DF2, if a metal atom can join or leave the film with one halogen, as at a kink": "none", "self-limited growth, without the window's other conditions": {"rev-vdW-DF2": "150 to 325 °C", "r²SCAN+rVV10": "200 °C", "optB88-vdW": "none", "RPBE": "none"}}}